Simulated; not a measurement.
{"title": "On amorphous HfF₄, one Hf atom takes 2 NMe₂ in exchange for the surface's halide", "sort": "ligand exchange", "process": "A model of a step in thermal atomic layer etching. Materials and reagents are varied systematically, so this pair needn't be a known or workable etch.", "surface": "amorphous HfF₄. The reacting atom is one of the top Hf atoms, chosen for its low coordination. It starts with 6 F as neighbours, of which 2 F are terminal.", "notation": "Each energy is that of its equation's right side less the left, so it's negative where energy is released. What isn't in square brackets is a gas. NMe₂ is dimethylamide.", "series": [{"series": "On fluorides and fluorinated surfaces, a metal atom takes 2 NMe₂ in exchange for the surface's halide", "what_changes": "the surface", "here": "amorphous HfF₄"}, {"series": "On surfaces of HfF₄, a metal atom takes 2 NMe₂ in exchange for the surface's halide", "what_changes": "the face or the site", "here": "amorphous HfF₄"}, {"series": "On amorphous HfF₄, one Hf atom takes 2 of an anionic ligand in exchange for the surface's halide", "what_changes": "the ligand", "here": "NMe₂"}, {"series": "On amorphous HfF₄, one Hf atom takes one NMe₂ after another", "what_changes": "their number", "here": 2}], "method": {"slab": "The slab is the lowest of 16 melts that were quenched within about 25 ps by the learned potential PET-MAD with D3(BJ). Both its sides were relaxed in r²SCAN+rVV10 before its lowest atoms were held. For this record DFT relaxed all but the 41 held atoms of the slab's 105 (Hf₂₁F₈₄), in a periodic cell of 11.80 by 11.80 Å at 90° (1.39 nm²) that is 30 Å high.", "dft": "Plane-wave PAW DFT in our DFT code, with a cutoff of 570 eV (around which the plane waves fade out), the Γ point alone, Gaussian smearing of 0.02 eV and a dipole correction. Each gas is one molecule in a box, at the same cutoff. Structures were converged on r²SCAN+rVV10's own forces, to 0.03 eV/Å unless a doubt says otherwise, by our optimiser, in which a learned potential only chooses the next point. Each energy is then a single point with a search for lower electronic states, magnetic ones included. The values in HSE06-D3(BJ), rev-vdW-DF2, RPBE and ωB97M-V are such single points on r²SCAN+rVV10's structures, and not those methods' own minima or saddles. RPBE has no dispersion term, so can put a state that dispersion binds, as it does a large adsorbed molecule, far too high.", "search": "Each changed surface was searched with the potential PET-MAD-S 1.6, learned from r²SCAN without spin, with D3(BJ) added, in 144 to 480 relaxations from random starts, short hot dynamics, ligands placed anew and hops of anions. Only forms in which every ligand is whole and bonded to the reacting atom, and no other metal atom has moved by over 1.6 Å, were counted. Those counts include a deeper search, from new starts and with more moves of anions, for the surface with 2 NMe₂ on its Hf atom and 2 F fewer and the surface without its Hf atom and 4 F. More starts were then made from these states' forms and their relatives' (with other ligands, or more or fewer, on this slab or a like one), and most were first relaxed and ranked with a second learned potential. Such a start led DFT to the given form of [the surface with 2 NMe₂ on its Hf atom and 2 F fewer]. This record's counts and times leave out that ranking, and the starts that weren't kept. Molecules' shapes and spins were searched with the learned potential OrbMol-v2. DFT relaxed the lowest one or few of each, and its own lowest is given. A lower form may exist."}, "known_errors": ["This sort missed our check against the temperatures at which chlorosilanes and TiCl₄ begin to etch fluoride powders, which tests only an order. Over 17 cases, the energy of an atom's whole removal from one flat face in r²SCAN+rVV10 put 28 of 38 like pairs (74%) in the measured order, where the mark was 75% and chance gives 50%. Those cases rest on seven slabs, and no other ligand or sort of surface was tested.", "A search with twice the effort and another seed led DFT to a form of one of the changed surfaces over 0.1 eV lower in 11 of 46 repeated cases (by up to 1.33 eV). Those repeats were made without any deeper search. On halides, slabs with 1.5 to 2.1 times the atoms changed 12 cases' energies by 0.076 eV on average (2.1% of their mean size), and by at most 0.22. VASP, on the same structures and where it found the same total moments, changed 26 cases' energies by 0.035 eV on average (1.3% of their mean size), and by at most 0.18. A finer k-mesh changed 24 cases' energies by 0.007 eV on average (0.2% of their mean size), and by at most 0.08.", "With two or more ligands on the atom, one search alone can miss a far lower form. ", "Molecules and crystals passed our check of the changes between like cases, against measured or tabulated enthalpies, which include the vibrations that these energies lack. r²SCAN+rVV10's mean errors, with their shares of the enthalpies' mean size, were 0.17 eV (5%) for 19 sublimations of halides, 0.10 eV (9%) for 13 gaseous dimers and adducts, 0.31 eV (33%) for 9 gas reactions that each exchange two to four F for Cl (half of it from InF₃ alone) and 0.33 eV (35%) for 4 reactions that form gaseous acetylacetonates. In the first two groups its values mostly lie above the enthalpies. On r²SCAN+rVV10's structures the four shares were 4, 8, 50 and 52% in HSE06-D3(BJ); 11, 10, 39 and 46% in rev-vdW-DF2; 43, 42, 41 and 53% in RPBE; 4, 5, 35 and 24% in ωB97M-V.", "Energies are electronic ones, extrapolated to no smearing, with no zero-point, thermal or entropy terms and no spin–orbit coupling. They hold for this slab and coverage, and the slab's size wasn't varied for this case.", "These are differences between minima. No barrier was calculated, nor any decomposition of the ligands, and each gas is the one written molecule, though some would condense or form larger ones."], "doubts": ["An amorphous surface has many unlike sites, and this is one site of one small model."], "values": [{"quantity": "energy to take up the last ligand from its acid", "definition": "[the surface with 1 NMe₂ on its Hf atom and 1 F fewer] + HNMe₂ → [the surface with 2 NMe₂ on its Hf atom and 2 F fewer] + HF", "eV": {"r²SCAN+rVV10": 0.84, "HSE06-D3(BJ)": 0.83, "rev-vdW-DF2": 0.86, "RPBE": 1.6, "ωB97M-V": 0.79}, "agreement": "The 4 methods with dispersion agree on the sign, and span 0.07 eV, or 8% of r²SCAN+rVV10's value. RPBE, without dispersion, has the same sign as r²SCAN+rVV10."}, {"quantity": "energy for the atom to leave with its ligands", "definition": "[the surface with 2 NMe₂ on its Hf atom and 2 F fewer] → [the surface without its Hf atom and 4 F] + HfF₂(NMe₂)₂", "eV": {"r²SCAN+rVV10": 3.63, "HSE06-D3(BJ)": 3.31, "rev-vdW-DF2": 2.76, "ωB97M-V": 3.74}}, {"quantity": "energy for the atom to leave as its plain halide", "definition": "[the starting surface] → [the surface without its Hf atom and 4 F] + HfF₄", "eV": {"r²SCAN+rVV10": 3.0, "HSE06-D3(BJ)": 2.72, "rev-vdW-DF2": 2.23, "ωB97M-V": 3.05}}, {"quantity": "energy of the whole removal from this site", "definition": "[the starting surface] + 2 HNMe₂ → [the surface without its Hf atom and 4 F] + HfF₂(NMe₂)₂ + 2 HF", "eV": {"r²SCAN+rVV10": 5.25, "HSE06-D3(BJ)": 4.86, "rev-vdW-DF2": 4.39, "RPBE": 3.15, "ωB97M-V": 5.3}, "agreement": "The 4 methods with dispersion agree on the sign, and span 0.91 eV, or 17% of r²SCAN+rVV10's value. RPBE, without dispersion, has the same sign as r²SCAN+rVV10."}, {"quantity": "energy to take up the last ligand from another reagent", "definition": "[the surface with 1 NMe₂ on its Hf atom and 1 F fewer] + Ga(NMe₂)₃ → [the surface with 2 NMe₂ on its Hf atom and 2 F fewer] + GaF(NMe₂)₂", "eV": {"r²SCAN+rVV10": 0.11, "HSE06-D3(BJ)": 0.15, "rev-vdW-DF2": 0.16, "RPBE": 0.69, "ωB97M-V": 0.09}, "agreement": "The 4 methods with dispersion agree on the sign, and span 0.07 eV, or 64% of r²SCAN+rVV10's value. RPBE, without dispersion, has the same sign as r²SCAN+rVV10."}, {"quantity": "energy of the whole removal from this site by that reagent", "definition": "[the starting surface] + 2 Ga(NMe₂)₃ → [the surface without its Hf atom and 4 F] + HfF₂(NMe₂)₂ + 2 GaF(NMe₂)₂", "eV": {"r²SCAN+rVV10": 3.78, "HSE06-D3(BJ)": 3.5, "rev-vdW-DF2": 3.0, "RPBE": 1.32, "ωB97M-V": 3.91}, "agreement": "The 4 methods with dispersion agree on the sign, and span 0.91 eV, or 24% of r²SCAN+rVV10's value. RPBE, without dispersion, has the same sign as r²SCAN+rVV10."}], "states": {"about": "All of these are r²SCAN+rVV10's, unless a key names another method. An atom's number is its place in the cell, and a bonded neighbour is any atom within about 1.3 times the sum of the covalent radii. A slab's gap and edges are those of the whole thin slab at its k-points, surface states and underside included, so they aren't the material's own. Where a molecule has no bound empty level, its LUMO is a state of its box. The dipole is the whole cell's, and is positive where its positive end is on top. Numbers differ from state to state. Positions are those of the reacting atom, its ligands and their bonded neighbours, or of the atoms around a vacancy, with the vacuum along +z.", "each": [{"state": "the starting surface", "formula": "Hf₂₁F₈₄", "bonded_neighbours_Å": {"Hf101": "F58 1.88, F29 1.88, F81 2.06, F43 2.08, F40 2.08, F64 2.14"}, "bonds_that_tie_it_to_the_surface_Å": {"Hf101": [2.06, 2.08, 2.08, 2.14]}, "bader_charges_e": {"Hf101": 2.89}, "gap_eV": {"r²SCAN+rVV10": 6.51, "HSE06-D3(BJ)": 8.09}, "band_edges_from_the_vacuum_eV": {"r²SCAN+rVV10": {"highest_filled": -10.42, "lowest_empty": -3.9}, "HSE06-D3(BJ)": {"highest_filled": -11.54, "lowest_empty": -3.45}}, "dipole_e_Å": 0.31, "positions_Å": "F29 11.54 6.23 16.30; F40 10.16 8.56 15.70; F43 10.86 7.35 13.63; F58 8.60 5.91 16.45; F64 8.46 6.97 13.86; F81 10.44 4.86 14.20; Hf101 9.96 6.53 15.32"}, {"state": "the surface with 1 NMe₂ on its Hf atom and 1 F fewer", "formula": "Hf₂₁C₂H₆NF₈₃", "other_starts_relaxed_by_dft_lie_higher_by_eV": [0.0, 0.08, 0.11], "bonded_neighbours_Å": {"Hf100": "F29 1.90, F80 2.09, F40 2.11, F43 2.13, F63 2.16, N105 1.98"}, "bonds_that_tie_it_to_the_surface_Å": {"Hf100": [2.09, 2.11, 2.13, 2.16]}, "ligands'_bonds_to_metal_atoms_Å": ["NMe₂: N105–Hf100 1.98"], "rise_from_its_starting_place_Å": 0.03, "bader_charges_e": {"Hf100": 2.75, "N105": -1.28, "sum over the ligands": -0.45}, "gap_eV": {"r²SCAN+rVV10": 3.0, "HSE06-D3(BJ)": 4.09}}, {"state": "the surface with 2 NMe₂ on its Hf atom and 2 F fewer", "formula": "Hf₂₁C₄H₁₂N₂F₈₂", "other_starts_relaxed_by_dft_lie_higher_by_eV": [0.33, 0.4], "bonded_neighbours_Å": {"Hf99": "F29 1.90, F79 2.13, F42 2.15, F62 2.15, N113 1.99, N104 2.26"}, "bonds_that_tie_it_to_the_surface_Å": {"Hf99": [2.13, 2.15, 2.15]}, "ligands'_bonds_to_metal_atoms_Å": ["NMe₂: N104–Hf88 2.23, N104–Hf99 2.26", "NMe₂: N113–Hf99 1.99"], "rise_from_its_starting_place_Å": 0.07, "bader_charges_e": {"Hf99": 2.7, "N104": -1.29, "N113": -1.27, "sum over the ligands": -1.01}, "gap_eV": {"r²SCAN+rVV10": 3.24, "HSE06-D3(BJ)": 4.33}, "band_edges_from_the_vacuum_eV": {"r²SCAN+rVV10": {"highest_filled": -6.06, "lowest_empty": -2.82}, "HSE06-D3(BJ)": {"highest_filled": -6.68, "lowest_empty": -2.35}}, "dipole_e_Å": 1.04, "positions_Å": "F29 11.78 6.09 15.98; F42 10.86 7.70 13.77; F62 8.48 6.96 13.95; F79 10.38 4.87 14.11; Hf88 11.45 9.98 14.88; Hf99 10.03 6.54 15.38; N104 10.31 8.62 16.24; C105 11.02 8.42 17.54; C106 8.99 9.22 16.54; H107 12.04 8.10 17.37; H108 11.04 9.36 18.10; H109 10.50 7.67 18.13; H110 8.34 9.17 15.66; H111 8.50 8.68 17.36; H112 9.08 10.27 16.85; N113 8.83 5.80 16.80; C114 7.47 6.11 17.18; C115 9.40 4.75 17.66; H116 7.42 6.42 18.23; H117 7.05 6.90 16.57; H118 6.82 5.23 17.07; H119 9.41 5.08 18.70; H120 8.79 3.84 17.59; H121 10.42 4.51 17.36"}, {"state": "HNMe₂", "formula": "C₂H₇N", "bonded_neighbours_Å": {"H1": "N2 1.01"}, "bader_charges_e": {"H1": 0.34, "N2": -1.03}}, {"state": "HF", "formula": "HF", "bonded_neighbours_Å": {"H1": "F2 0.92"}, "bader_charges_e": {"H1": 0.72, "F2": -0.72}}, {"state": "the surface without its Hf atom and 4 F", "formula": "Hf₂₀F₈₀", "other_starts_relaxed_by_dft_lie_higher_by_eV": [0.06, 0.06, 0.12, 0.28], "bonded_neighbours_Å": {"F39": "Hf86 2.06, Hf93 2.19", "F60": "Hf91 1.89", "Hf86": "F40 1.87, F39 2.06, F75 2.07, F38 2.09, F29 2.10, F41 2.11, F4 2.19", "Hf85": "F17 2.03, F23 2.03, F69 2.04, F49 2.05, F10 2.07, F77 2.08, F63 2.14", "Hf91": "F60 1.89, F30 1.95, F72 2.06, F28 2.10, F66 2.12, F59 2.15, F26 2.18", "F54": "Hf88 1.89", "F77": "Hf85 2.08, Hf99 2.17", "Hf88": "F34 1.89, F54 1.89, F79 2.11, F19 2.13, F64 2.19, F72 2.19, F8 2.30"}, "gap_eV": {"r²SCAN+rVV10": 6.17, "HSE06-D3(BJ)": 7.77}, "dipole_e_Å": 0.2, "positions_Å": "F39 10.83 -3.71 14.05; F54 17.35 -6.09 15.37; F60 8.37 -4.95 13.74; F77 12.93 -8.37 13.70; Hf85 11.38 -7.84 12.42; Hf86 11.46 -1.85 14.67; Hf88 15.67 -5.58 14.66; Hf91 7.07 -4.49 12.45"}, {"state": "HfF₂(NMe₂)₂", "formula": "HfC₄H₁₂N₂F₂", "bonded_neighbours_Å": {"Hf1": "F2 1.91, F3 1.92, N4 2.00, N13 2.01"}, "bader_charges_e": {"Hf1": 2.56, "F2": -0.73, "F3": -0.73, "N4": -1.28, "N13": -1.28}, "homo_lumo_gap_eV": {"r²SCAN+rVV10": 4.89, "HSE06-D3(BJ)": 5.42}, "positions_Å": "Hf1 9.34 9.33 9.29; F2 8.39 10.34 10.62; F3 10.22 10.46 8.01; N4 8.12 8.03 8.38; C5 8.61 7.43 7.15; C6 6.78 7.60 8.72; H7 7.97 7.67 6.29; H8 8.66 6.34 7.23; H9 9.62 7.79 6.92; H10 6.06 7.84 7.93; H11 6.45 8.08 9.64; H12 6.74 6.51 8.88; N13 10.76 8.22 10.18; C14 11.80 9.01 10.81; C15 10.96 6.80 10.31; H16 11.62 10.08 10.68; H17 12.79 8.80 10.36; H18 11.87 8.81 11.88; H19 10.99 6.50 11.37; H20 11.92 6.49 9.86; H21 10.16 6.25 9.82"}, {"state": "HfF₄", "formula": "HfF₄", "bonded_neighbours_Å": {"Hf1": "F5 1.89, F2 1.89, F4 1.89, F3 1.89"}, "bader_charges_e": {"Hf1": 2.78, "F5": -0.69}}, {"state": "Ga(NMe₂)₃", "formula": "GaC₆H₁₈N₃", "bonded_neighbours_Å": {"Ga1": "N11 1.81, N20 1.81, N2 1.81"}, "bader_charges_e": {"Ga1": 1.65, "N20": -1.27}}, {"state": "GaF(NMe₂)₂", "formula": "GaC₄H₁₂N₂F", "bonded_neighbours_Å": {"Ga1": "F2 1.76, N3 1.79, N12 1.79"}, "bader_charges_e": {"Ga1": 1.75, "F2": -0.75, "N12": -1.28}}]}, "run_times": ["r²SCAN+rVV10 relaxation in our DFT code, with the learned potential PET-MAD choosing the steps, 20 runs (100 to 121 atoms): 50 to 266 s each on 16 vCPUs (AMD EPYC, AMD EPYC 9755, Intel Xeon).", "r²SCAN+rVV10 single point in our DFT code, with a search for lower electronic states, 20 runs (100 to 121 atoms): 89 to 973 s each on 16 vCPUs (AMD EPYC, AMD EPYC 9755, Intel Xeon).", "search for low forms with the learned potential PET-MAD and D3(BJ), 7 runs (100 to 121 atoms): 999 to 3,853 s each on 16 vCPUs (AMD EPYC, Intel Xeon).", "search for low forms with the learned potential PET-MAD and D3(BJ) (105 atoms): 1,984 s on 32 vCPUs (AMD EPYC).", "rev-vdW-DF2 single point in our DFT code, with a search for lower electronic states, 5 runs (100 to 121 atoms): 50 to 163 s each on 16 vCPUs (AMD EPYC, AMD EPYC 9755).", "RPBE single point in our DFT code, with a search for lower electronic states, 5 runs (100 to 121 atoms): 32 to 172 s each on 16 vCPUs (AMD EPYC, AMD EPYC 9755, Intel Xeon).", "HSE06-D3(BJ) single point in our DFT code, with a search for lower electronic states (105 atoms): 20 s on one H200.", "ωB97M-V single point in our DFT code, with a search for lower electronic states (105 atoms): 47 s on one H200.", "HSE06-D3(BJ) single point in our DFT code, with a search for lower electronic states, 2 runs (113 to 121 atoms): 23 s each on one H100.", "ωB97M-V single point in our DFT code, with a search for lower electronic states, 2 runs (113 to 121 atoms): 62 s each on one H100.", "search for a molecule's low forms with the learned potential OrbMol-v2, 6 runs (2 to 28 atoms): 16 to 105 s each on 8 vCPUs (AMD EPYC, Intel Xeon).", "r²SCAN+rVV10 relaxation of a molecule in our DFT code, with the learned potential OrbMol-v2 choosing the steps, 6 runs (2 to 28 atoms): 12 to 103 s each on 16 vCPUs (AMD EPYC).", "r²SCAN+rVV10 single point of a molecule in our DFT code, with a search for lower electronic states, 3 runs (2 to 10 atoms): 32 to 57 s each on 8 vCPUs (AMD EPYC).", "rev-vdW-DF2 single point of a molecule in our DFT code, with a search for lower electronic states, 3 runs (2 to 10 atoms): 18 to 26 s each on 8 vCPUs (AMD EPYC).", "RPBE single point of a molecule in our DFT code, with a search for lower electronic states, 3 runs (2 to 10 atoms): 9 to 13 s each on 8 vCPUs (AMD EPYC).", "HSE06-D3(BJ) single point of a molecule in our DFT code, with a search for lower electronic states, 2 runs (2 to 10 atoms): 19 to 29 s each on 8 vCPUs (AMD EPYC).", "ωB97M-V single point of a molecule in our DFT code, with a search for lower electronic states, 2 runs (2 to 10 atoms): 66 to 83 s each on 8 vCPUs (AMD EPYC).", "HSE06-D3(BJ) single point in our DFT code, with a search for lower electronic states, 2 runs (100 atoms): 699 to 877 s each on 16 vCPUs (Intel Xeon).", "ωB97M-V single point in our DFT code, with a search for lower electronic states, 2 runs (100 atoms): 3,264 to 3,282 s each on 16 vCPUs (Intel Xeon).", "r²SCAN+rVV10 single point of a molecule in our DFT code, with a search for lower electronic states, 3 runs (20 to 28 atoms): 36 to 92 s each on 16 vCPUs (AMD EPYC).", "rev-vdW-DF2 single point of a molecule in our DFT code, with a search for lower electronic states, 3 runs (20 to 28 atoms): 24 to 84 s each on 16 vCPUs (AMD EPYC, Intel Xeon).", "RPBE single point of a molecule in our DFT code, with a search for lower electronic states, 3 runs (20 to 28 atoms): 15 to 26 s each on 16 vCPUs (AMD EPYC, Intel Xeon).", "HSE06-D3(BJ) single point of a molecule in our DFT code, with a search for lower electronic states, 4 runs (5 to 28 atoms): 11 to 22 s each on one H200.", "ωB97M-V single point of a molecule in our DFT code, with a search for lower electronic states, 3 runs (20 to 28 atoms): 17 to 38 s each on one H200.", "ωB97M-V single point of a molecule in our DFT code, with a search for lower electronic states (5 atoms): 17 s on one H100."]}